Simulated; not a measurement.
{"material": "amorphous Ge₃₀Te₅₇Se₁₃", "nominal_atomic_percent": {"Ge": 30.0, "Se": 13.0, "Te": 57.0}, "how_its_cells_were_made": "A learned potential (a NEP) cooled 6 melts of about 100 atoms (starting temperature 1200 K) at 0.7 K/ps, under 0.3 GPa, and another, PET-MAD, annealed them. VASP, in r²SCAN+rVV10 without spin, then relaxed each glass's atoms and volume at 0 K. The melts were cooled under a load, which was chosen to bring six trial glasses near their measured densities. So fast a quench leaves more disorder than a real glass has, and the composition may really crystallise or unmix.", "cell": "Number 5 of 6. One cell's values scatter about the glass's.", "atoms_in_the_cell": {"Ge": 30, "Se": 13, "Te": 57}, "structure": {"method": "A learned potential's quench, last relaxed in r²SCAN+rVV10 by our DFT code.", "cubic_cell_side_angstrom": 14.982, "positions_angstrom": {"Ge": [[9.24, 0.57, 2.71], [13.84, 4.21, 8.06], [13.56, 1.35, 6.84], [11.4, 4.53, 7.28], [4.45, 10.75, 9.29], [8.53, 0.53, 11.07], [14.56, 1.02, 10.15], [2.76, 11.82, 2.28], [7.52, 5.97, 8.17], [13.62, 7.48, 6.64], [2.1, 2.05, 5.3], [8.82, 9.7, 2.9], [12.68, 4.4, 14.76], [11.12, 11.98, 2.69], [5.52, 3.04, 7.24], [6.28, 12.48, 2.3], [6.67, 14.62, 8.01], [0.03, 10.03, 8.98], [1.44, 3.91, 1.56], [9.08, 2.22, 14.27], [4.78, 7.27, 5.89], [1.3, 0.03, 2.72], [14.32, 3.22, 2.64], [11.33, 2.01, 9.81], [5.43, 3.31, 9.76], [1.35, 13.95, 5.18], [1.57, 3.73, 8.52], [2.78, 10.48, 6.11], [5.29, 13.95, 11.56], [14.65, 12.46, 11.6]], "Se": [[13.94, 6.57, 8.79], [4.02, 9.2, 4.6], [5.83, 5.69, 9.82], [4.86, 0.09, 9.49], [12.29, 4.37, 2.14], [7.13, 11.0, 3.95], [12.65, 14.94, 9.22], [4.35, 13.07, 3.57], [0.76, 7.45, 5.53], [14.17, 0.95, 2.06], [0.31, 12.35, 9.3], [7.25, 4.42, 6.39], [10.63, 1.05, 12.05]], "Te": [[7.75, 13.18, 11.84], [5.66, 6.58, 3.32], [5.63, 0.8, 5.91], [10.11, 9.56, 9.06], [13.95, 6.64, 14.33], [7.19, 12.13, 7.56], [10.97, 1.17, 0.89], [10.74, 2.29, 6.04], [9.24, 5.83, 0.87], [0.93, 11.39, 4.23], [6.64, 6.96, 13.95], [12.15, 11.95, 11.97], [13.35, 12.45, 1.47], [11.09, 9.84, 4.21], [3.04, 3.25, 10.68], [8.81, 1.1, 8.52], [4.87, 0.96, 13.27], [11.72, 6.3, 5.33], [14.41, 8.76, 11.21], [3.29, 4.24, 6.43], [9.56, 11.08, 0.75], [3.07, 2.11, 2.66], [0.02, 7.38, 3.07], [7.44, 3.68, 1.21], [6.81, 2.46, 12.07], [3.62, 12.01, 11.7], [8.31, 7.14, 3.54], [13.19, 10.03, 7.11], [10.07, 13.76, 4.35], [4.71, 8.56, 12.64], [9.9, 5.64, 9.18], [10.38, 4.53, 13.48], [1.39, 3.39, 13.96], [2.36, 6.3, 1.99], [7.09, 8.32, 7.07], [7.16, 14.77, 1.36], [7.61, 9.04, 10.16], [13.81, 2.23, 13.85], [13.71, 14.09, 5.42], [0.86, 10.44, 12.85], [0.68, 14.81, 12.22], [8.29, 9.26, 13.03], [11.84, 8.3, 0.11], [10.86, 8.43, 12.45], [13.59, 3.48, 10.68], [3.64, 9.88, 0.7], [9.87, 12.29, 8.47], [2.36, 8.96, 8.33], [14.8, 3.56, 5.15], [1.2, 1.03, 8.08], [1.84, 13.57, 0.56], [3.7, 12.55, 7.37], [2.75, 6.55, 12.84], [8.79, 2.88, 3.85], [11.94, 13.53, 14.26], [4.33, 5.0, 14.51], [5.62, 11.61, 14.91]]}}, "density": {"method": "The volume that VASP's r²SCAN+rVV10 gave after the learned potential's quench.", "known_error": "It was about 4% under the measured density in 32 chalcogenide glasses and films.", "g_per_cm3": 5.17}, "thermal_conductivity": {"method": "Calculated by the harmonic theory of Allen and Feldman, in r²SCAN+rVV10 without spin, by our plane-wave PAW DFT code. That relaxed the cell's atoms again at its volume, to 0.003 eV/Å, and found its force constants by perturbation theory, at 300 eV and Γ. They were interpolated to 4×4×4 wavevectors. The long-ranged forces of the Born charges are left out in this cell, where the filled and empty levels at that k-point, which may be a defect's, lie within 0.5 eV, and the levels there are smeared by 0.05 eV. A mode's diffusivity sums its couplings to the others by the heat flux, and we gave that sum's delta function a Gaussian's standard deviation of 0.3 meV, which is four spacings of the lower half of the modes. The modes have Bose–Einstein statistics, and the structure is frozen at every temperature. Anharmonicity, the long free paths of sound waves, any electrons' heat and a film's interfaces are left out.", "known_error": "It usually reads low, and it failed its check on changes. For about 35 chalcogenide glasses and films at room temperature, it gave a median of about 0.75 of the measured value, and 0.6 to 1.15 for eight in ten. Most bulk selenides read about 0.7, as did Ge₂Sb₂Te₅, the best-measured film, while one laboratory's films and two Te-rich glasses mostly read high. It followed the changes among bulk Ge–Ga–Se glasses, but among like tellurides it did worse than assuming none. Other temperatures are unchecked, and many such glasses soften or crystallise below 600 K.", "at_300_k_w_per_m_k": 0.124, "along_x_y_and_z_at_300_k_w_per_m_k": [0.132, 0.115, 0.125], "by_temperature_w_per_m_k": {"100 K": 0.117, "150 K": 0.121, "200 K": 0.123, "250 K": 0.124, "300 K": 0.124, "400 K": 0.124, "500 K": 0.125, "600 K": 0.125}}, "run_times": ["r²SCAN+rVV10 relaxation, perturbation theory and Allen–Feldman sums in our DFT code (100 atoms): 3,617 s on 16 vCPUs (AMD EPYC)."]}